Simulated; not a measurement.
{"film": "amorphous InGaZnO₄ of low density (5.53 g/cm³)", "defect": "one H in an oxygen vacancy", "series": "Single H atoms in oxygen vacancies in amorphous InGaZnO₄ of low density (5.53 g/cm³), from site to site", "method": "Plane-wave PAW DFT in our DFT code, at the one k-point (¼, ¼, ¼) and at the film's own fixed lattice. r²SCAN found the structures, with the middle of a smooth cutoff at 330 eV in the searches and then at 540 eV. HSE06, DD-PBE0 and HISS are single points at those structures, at 510 eV. DD-PBE0 has 1/ε∞ = 0.292 of exact exchange, by the film's calculated ε∞, and HISS is a double range-separated hybrid. An even number of electrons was relaxed without spin, and then tested for a lower magnetic state in r²SCAN, but in the hybrids only at saddles with a narrow gap. \"HSE06, relaxed\" is no single point, but has each structure converged again in HSE06. At each charge DFT relaxed starting structures about the site, and for a full shell that stayed there a learned potential proposed more. The lowest form at the site was taken, which needn't be the lowest in the cell. Where hops were searched, it then settled, step by step, into any lower minimum that it reaches with its electrons kept, either over less than 0.2 eV or, if that minimum is no hop away, by a way no higher than its lowest hop. Values are for the settled form unless they say otherwise. Only forms with the H on metal were searched, and a hydroxyl beside trapped electrons may lie lower. Further electrons count as the defect's if a metal within 4.2 Å of the H has a good share of them, so their trap may be a new bond beside it. Some starts at −1 moved metals or an O by 1 to 3 Å to make room for one, and how fast such a form arises is unknown. The learned potential followed up only the first round of those starts, and only where that gave a new or lower form. A formation energy has the Fermi level at the conduction edge, counts O from ½O₂ and H from ½H₂ at rest, and has Kumagai and Oba's correction for a charge's images. A level (q/q′) is the Fermi level at which those charges tie. Levels are counted from the same method's conduction edge in the perfect cell, with its atoms at rest, so a negative one is in the gap and a positive one in the band. That edge is at Γ, from a 2×2×2 mesh. Electrons that spread over more than a quarter of the atoms are the band's, and give no value. Atoms' shares and charges, lengths and harmonic wavenumbers are r²SCAN's. A free energy adds the ideal gas and three modes for each atom that comes or goes, and no other change in the film's vibrations or edges. To see whether the glass itself had relaxed, each full shell's form was undone, with any missing O put back in the best of up to 25 holes. A form one hop away wasn't, and may include such a gain. It's the end of one of the lowest few hops, and others may end lower. In, Ga and Zn count as bonded to O within 2.65, 2.35 and 2.5 Å, and to H within 2.45, 2.2 and 2.25. A bond to O is broken or made if it passes that by 0.15 Å on both sides. Coordinates are in Å from the O, the vacant site, the H or the middle of two H.", "film's_making": "The film is modelled by 8 cubic, periodic and stoichiometric cells of 168 atoms, with no surface and no hydrogen of their own. A learned potential cooled each from a melt, at 10 K/ps from 1,900 to 700 K, in a swollen box that it then released, which left it less dense, with wider voids. r²SCAN relaxed the cells to zero pressure, though a cube keeps a shear stress of about 1 GPa, and aged them: it put a vacancy (neutral, and +2) or a proton at each O, or a hydride beside each metal atom, relaxed, undid that and relaxed again, and kept any form that was over 0.04 eV lower with no O–O or metal–metal bond. A wider search can still find lower ones. A sputtered or ALD film isn't made so, and its structure may differ.", "known_errors": "At 34 sites r²SCAN's search was repeated with twice the effort and another seed. Of their 60 forms, 49 kept their energy within 0.05 eV. Seven came out lower, by up to 0.4 eV (about 30% of r²SCAN's gap), and four higher, by up to 0.75. Forms in five compositions were relaxed again in cells eight times as large, in r²SCAN at the lower cutoff and with no new search. Some bare vacancies then gave their electrons to the band, and fell by 0.4 to 1.5 eV (30% of r²SCAN's gap or more), so the small cell can hold forms that a film wouldn't. They were all three neutral ones whose filled level lay within 0.3 eV of the conduction edge, three of 13 from there to 0.7, and seven of nine at +1 within 0.6, but none of 13 deeper forms. With electrons kept at the defect, 39 levels moved by 0.05 eV (root mean square; 4% of that gap), and 81 formation energies by 0.06, but 20 others, in which more than five atoms move over 0.5 Å, by 0.18 (15%). At the same structures, 16 r²SCAN levels differed in VASP by 0.04 eV, and 40 formation energies by 0.07 (root mean squares; 3 and 5% of the gap). From each method's conduction edge, 29 levels lay on average 0.57 eV higher in r²SCAN than in the RPA with G₀W₀'s edge, and 0.40 higher in HSE06 (19 and 14% of G₀W₀'s gap). DD-PBE0's and HISS's differed from the RPA's by 2 and 5% of it (root mean squares), though their gaps are 17% wider. Those tests were made before starts that rearrange the film were added at −1. With about twice the starts, that form's energy then stayed within 0.05 eV at 11 of 16 sites, fell at two, by up to 0.7 eV (about half of r²SCAN's gap), and rose at three, by up to 0.5. In cells eight times as large, 20 forms with two electrons trapped beside one H were relaxed again too. Five of the nine whose filled level lay over r²SCAN's conduction edge or within 0.3 eV of it gave them to the band, but none of 11 deeper ones. With their electrons kept, their levels moved by 0.05 eV (root mean square; 3% of r²SCAN's gap). ", "lab_check": "We found no measured thermodynamic level or formation energy of this defect in an amorphous film, so those and their trends with composition are unchecked. In crystalline ZnO, r²SCAN makes H on an O site a shallow donor, as is observed. Five of hydrogen's harmonic wavenumbers in crystalline ZnO and In₂O₃ were 5.3% from measured ones in r²SCAN (root mean square, with the stretches' anharmonicity taken out), which just misses our bar of 5%. This defect's two were 8% low and 5% high. HSE06's gap of amorphous InGaZnO₄ is 21% under measured ones, and DD-PBE0's and HISS's are 8 to 9% over.", "cell": {"atoms": "In24 Ga24 Zn24 O96", "side_Å": 13.09, "film's_density_g/cm³": 5.53}, "site": "cell 5, site 152 (In2Zn), an O that was chosen at random, apart from its cell's others, but its defect then led to a lower form of the cell, in which it needn't be a typical one", "that_O_in_the_perfect_film": {"its_metals_(and_how_many_O_each_has)": "Zn at 1.96 Å (4 O), In at 2.06 Å (4 O), In at 2.08 Å (5 O)", "Bader_charge_e": -1.26, "electron's_potential_energy_over_the_mean_at_O_eV": 0.04, "atoms_within_3.5_Å_xyz": "O 0.00 0.00 0.00; Zn 0.03 1.92 -0.41; In 1.71 -0.89 -0.71; In -1.19 -0.75 1.54; O 0.10 1.54 -2.35; O 2.37 -0.93 1.28; O -1.46 -1.90 -1.97; O -0.52 0.41 3.06; O 1.38 2.78 0.66; In 1.37 1.13 2.65; O 1.13 -2.98 -0.49; O -1.84 2.64 -0.43; Zn -0.89 -3.08 -0.55; O -3.05 0.28 1.21; O 0.20 -2.17 2.60"}, "cell's_gap_eV": {"r²SCAN": 1.3, "HSE06": 2.43, "DD-PBE0": 3.54, "HISS": 3.31, "HSE06, relaxed": 2.5}, "calculated_static_permittivity_in_the_correction": 11.0, "charges": [{"charge": "+1", "starting_structures": "29", "hydrogen_is": "H on metal", "hydrogen": [{"nearest_O_Å": 2.674, "its_metals": "In at 1.82 Å (4 O), In at 2.13 Å (5 O)", "Bader_charge_e": -0.41}], "from_the_chosen_site_Å": 0.43, "film's_change": {"furthest_move": "Zn by 3.46 Å", "move_over_0.5_Å": "1 Zn, 3 O and 2 In", "bonds_broken": "1 In–O and 2 Zn–O", "bonds_made": "2 In–O and 3 Zn–O"}, "atoms_within_3.5_Å_xyz": "H 0.00 0.00 0.00; In -0.95 -0.45 1.49; In 1.91 0.01 -0.94; O 0.65 1.27 -2.26; O -1.21 -1.51 -1.90; O 2.49 -0.17 1.14; Zn -0.57 -2.73 -0.50; O 1.41 -2.46 -0.45; O -0.32 0.84 2.98; O 0.47 -1.73 2.61; O -2.86 0.49 1.37; O -1.76 -2.41 1.20; In -1.30 1.64 -2.67; In 1.72 1.51 2.60; O -2.94 1.19 -1.46", "H's_wavenumbers_cm⁻¹": [1452, 704, 565], "formation_energy_eV": {"r²SCAN": 2.85, "HSE06": 3.0, "DD-PBE0": 3.56, "HISS": 3.8, "HSE06, relaxed": 3.05}, "of_which_the_images'_correction_in_r²SCAN_eV": 0.13, "a_lower_form_one_hop_away": {"hop": "from H on metal to a hydroxyl", "barrier_in_r²SCAN_eV": 1.23, "formation_energy_eV": {"r²SCAN": 2.79, "HSE06": 2.79, "DD-PBE0": 3.38, "HISS": 3.7, "HSE06, relaxed": 2.85}}, "to_add_for_a_free_energy_eV": {"note": "Those two gases can't be in equilibrium together. In H₂, water sets a far lower potential for O, which wasn't calculated."}}, {"charge": "0", "starting_structures": "10, of which 2 gave electrons to the conduction band and 2 trapped their charge elsewhere in the film", "hydrogen_is": "H on metal", "hydrogen": [{"nearest_O_Å": 2.793, "its_metals": "Zn at 1.80 Å (3 O), In at 1.87 Å (4 O)", "Bader_charge_e": -0.46}], "trapped_electrons": {"of_the_highest_filled_level": "In with 3 O has 39% (and gains 0.50 e)"}, "from_the_chosen_site_Å": 0.5, "film's_change": {"furthest_move": "In by 0.31 Å"}, "trapped_electrons'_Kohn–Sham_level_eV": {"r²SCAN": -0.19, "HSE06": -0.73, "DD-PBE0": -1.69, "HISS": -1.24, "HSE06, relaxed": -0.77}, "formation_energy_eV": {"r²SCAN": 3.64, "HSE06": 3.51, "DD-PBE0": 3.58, "HISS": 3.86, "HSE06, relaxed": 3.51}}, {"charge": "−1", "starting_structures": "76, of which 8 gave electrons to the conduction band, 4 trapped their charge elsewhere in the film and 5 went to another place or bonding", "hydrogen_is": "H on metal", "hydrogen": [{"nearest_O_Å": 2.496, "its_metals": "In at 1.69 Å (3 O)", "Bader_charge_e": -0.26}], "trapped_electrons": {"of_the_highest_filled_level": "In with 4 O has 25% (and gains 0.77 e), Zn with 3 O has 17% (and gains 0.35 e)", "closest_of_those_metals": "In–Zn at 2.79 Å, against 3.52 in the perfect film"}, "from_the_chosen_site_Å": 2.67, "film's_change": {"furthest_move": "In by 0.41 Å"}, "atoms_within_3.5_Å_xyz": "H 0.00 0.00 0.00; In 0.93 -0.28 1.38; O -0.79 2.35 0.26; O -2.32 -1.21 0.50; O -0.02 -2.66 -1.14; O 1.08 0.42 -2.69; O 2.89 -0.25 0.55; Ga -1.86 -2.13 -1.00; O 0.31 -2.39 1.94; Ga 0.67 3.10 -0.57; O 2.00 2.57 0.54; In 0.40 -1.55 -2.90; O -1.67 -1.28 -2.61; Zn -0.92 2.41 2.23; Zn -1.72 -2.34 1.95", "H's_wavenumbers_cm⁻¹": [1876, 553, 489], "trapped_electrons'_Kohn–Sham_level_eV": {"r²SCAN": -0.48, "HSE06": -1.07, "DD-PBE0": -2.03, "HISS": -1.56, "HSE06, relaxed": -1.11}, "formation_energy_eV": {"r²SCAN": 4.1, "HSE06": 3.65, "DD-PBE0": 3.25, "HISS": 3.65, "HSE06, relaxed": 3.61}, "of_which_the_images'_correction_in_r²SCAN_eV": 0.13, "to_add_for_a_free_energy_eV": {"for its H, against 0.05 bar of H₂": {"100 °C": 0.29}, "note": "Those two gases can't be in equilibrium together. In H₂, water sets a far lower potential for O, which wasn't calculated."}}], "level_(+1/−1)_from_the_conduction_edge_eV": {"r²SCAN": 0.62, "HSE06": 0.32, "DD-PBE0": -0.16, "HISS": -0.07, "HSE06, relaxed": 0.28}, "that_level_with_the_lower_forms_one_hop_away_eV": {"r²SCAN": 0.65, "HSE06": 0.43, "DD-PBE0": -0.06, "HISS": -0.02, "HSE06, relaxed": 0.38}, "stable_charge_at_the_conduction_edge,_before_any_hop": {"r²SCAN": "+1", "HSE06": "+1", "DD-PBE0": "−1", "HISS": "−1", "HSE06, relaxed": "+1"}, "those_methods_agree_on_it": false, "repeats": [{"method": "Exact exchange with RPA correlation in our DFT code, on r²SCAN's orbitals, with a screening cutoff of 200 eV and at the same k-point and structures. The program warns of so coarse a mesh, but in one InGaZnO₄ cell a 2×2×2 one moved a level and two barriers by under 0.01 eV (about 1% of a barrier). The gap and the edge are G₀W₀'s, on r²SCAN, with a 2×2×2 mesh and a screening cutoff of 100 eV, and the images' correction is r²SCAN's.", "cell's_gap_eV": 2.98, "level_(+1/−1)_from_the_conduction_edge_eV": -0.07}], "notes": ["Adding this defect and undoing it lowered the cell by 0.50 eV in r²SCAN, so the search began again from the lower cell, in which the chosen O may have moved, and all values are counted from that.", "At charge +1, the film doesn't go back once the defect is undone, but in r²SCAN stays 0.37 eV over where it began.", "At charge 0, in r²SCAN, the highest filled level lies over the conduction edge or within 0.6 eV of it, so in a larger cell the band may take its electrons."], "note_on_the_runs": "A run of rough relaxations has up to four, with the time of all and the steps of the longest.", "run_times": ["rough r²SCAN relaxations of a search, in our DFT code, 63 runs (168 atoms): 48 to 806 s each on 8 vCPUs (AMD EPYC, Intel Xeon).", "relaxations with a learned potential, and not DFT, 6 runs (168 atoms): 4 to 8 s each on one shared H100.", "rough r²SCAN relaxations of a search, in our DFT code, 86 runs (168 atoms): 93 to 3,274 s each on 4 vCPUs (AMD EPYC, AMD EPYC 9755, Intel Xeon).", "r²SCAN relaxation and single point, in our DFT code, 7 runs (168 atoms): 196 to 607 s each on 8 vCPUs (AMD EPYC, AMD EPYC 9755, Intel Xeon).", "single points in HSE06, DD-PBE0, HISS, with the search for lower states, in our DFT code, 3 runs (168 atoms): 40 to 76 s each on one H100.", "HSE06 relaxation and single point, in our DFT code, 3 runs (168 atoms): 25 to 43 s each on one H100.", "r²SCAN force constants by finite differences, in our DFT code, 3 runs (168 atoms): 236 to 452 s each on 8 vCPUs (AMD EPYC, AMD EPYC 9755, Intel Xeon).", "the molecule O₂ in each method, in our DFT code (2 atoms): 229 s on 8 vCPUs (AMD EPYC).", "the molecule H₂ in each method, in our DFT code (2 atoms): 53 s on one H200.", "single point with r²SCAN, then GW, in our DFT code (168 atoms): 44 s on one H200.", "single point with r²SCAN, then the RPA, in our DFT code, 2 runs (168 atoms): 106 to 111 s each on one H100.", "single points in HSE06, DD-PBE0, HISS, with the search for lower states, in our DFT code (168 atoms): 44 s on one H200.", "HSE06 relaxation and single point, in our DFT code (168 atoms): 27 s on one H200.", "single points in r²SCAN, HSE06, DD-PBE0, HISS, with the search for lower states, in our DFT code (168 atoms): 150 s on one H200.", "single points in HSE06, with the search for lower states, in our DFT code (168 atoms): 43 s on one H200."]}